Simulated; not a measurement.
{"formula": "In14Sn5S26", "space_group": "Cm", "property": "Bader charges", "method": {"name": "r²SCAN, with Bader's analysis of the density", "program": "our DFT code", "known_error": "In our tests on over 100 crystals, our DFT code's and VASP's mean charges of an element differed by 0.01 e in the median, and by about 0.3 e at most, in perchlorates, where our DFT code's match a calculation with all the electrons."}, "notes": ["Sites are numbered by element in the order of the structure's list, and are given only where an element's atoms differ by 0.05 e or more.", "A Bader charge is not an oxidation state: in a salt it's usually smaller, and in an alloy it also counts how the atoms share the space.", "Our own script averages the atoms' charges, and gives any maximum of the density on a bond between two like atoms of a non-metal or metalloid to those atoms.", "The values leave out spin–orbit coupling."], "caution": "The crystal's structure or ground state is in some doubt; see the notes after the results.", "structure": {"cell": {"a": 38.243, "b": 3.864, "c": 13.952, "beta": 91.23}, "sites": [["In", "2a", 0, 0, 0], ["In", "2a", -0.0012, 0, 0.5014], ["In", "2a", 0.1018, 0, 0.4624], ["In", "2a", 0.1637, 0, 0.9331], ["In", "2a", 0.2406, 0, 0.1426], ["In", "2a", 0.2776, 0, 0.5894], ["In", "2a", 0.4153, 0, 0.0216], ["In", "2a", 0.4571, 0, 0.7158], ["In", "2a", 0.5402, 0, 0.2933], ["In", "2a", 0.5895, 0, 1.0105], ["In", "2a", 0.7153, 0, 0.4055], ["In", "2a", 0.7493, 0, 0.8747], ["In", "2a", 0.8317, 0, 0.0671], ["In", "2a", 0.8926, 0, 0.5394], ["Sn", "2a", 0.3285, 0, 0.3644], ["Sn", "2a", 0.3422, 0, 0.807], ["Sn", "2a", 0.4332, 0, 0.3066], ["Sn", "2a", 0.569, 0, 0.747], ["Sn", "2a", 0.6642, 0, 0.6387], ["S", "2a", 0.0016, 0, 0.6816], ["S", "2a", 0.0548, 0, 0.8986], ["S", "2a", 0.0838, 0, 0.2893], ["S", "2a", 0.1101, 0, 0.6449], ["S", "2a", 0.1273, 0, 0.0793], ["S", "2a", 0.2038, 0, 0.2884], ["S", "2a", 0.211, 0, 0.8118], ["S", "2a", 0.2129, 0, 0.5456], ["S", "2a", 0.2941, 0, 0.9427], ["S", "2a", 0.3481, 0, 0.5505], ["S", "2a", 0.3654, 0, 0.1424], ["S", "2a", 0.4464, 0, 0.5018], ["S", "2a", 0.466, 0, 0.9006], ["S", "2a", 0.5316, 0, 0.1028], ["S", "2a", 0.5459, 0, 0.4866], ["S", "2a", 0.6295, 0, 0.8544], ["S", "2a", 0.6454, 0, 0.4542], ["S", "2a", 0.7125, 0, 0.0323], ["S", "2a", 0.7815, 0, 0.4521], ["S", "2a", 0.7836, 0, 0.1852], ["S", "2a", 0.7873, 0, 0.7158], ["S", "2a", 0.8727, 0, 0.9246], ["S", "2a", 0.8836, 0, 0.3594], ["S", "2a", 0.9112, 0, 0.7111], ["S", "2a", 0.9462, 0, 0.1078], ["S", "2a", 0.9909, 0, 0.3204]], "relaxed_in": "r²SCAN", "starting_structure": "a calculated one from the Materials Project"}, "values": {"mean_charges_e": {"In": 1.42, "Sn": 1.13, "S": -0.98}, "charges_of_unlike_sites_e": {"In1": 1.45, "In2": 1.42, "In3": 1.42, "In4": 1.39, "In5": 1.4, "In6": 1.42, "In7": 1.41, "In8": 1.42, "In9": 1.43, "In10": 1.42, "In11": 1.44, "In12": 1.44, "In13": 1.41, "In14": 1.42, "S1": -0.94, "S2": -1.02, "S3": -0.87, "S4": -1.01, "S5": -0.85, "S6": -0.91, "S7": -0.93, "S8": -0.99, "S9": -1.08, "S10": -1.01, "S11": -0.96, "S12": -1.11, "S13": -0.99, "S14": -0.97, "S15": -1.08, "S16": -1.03, "S17": -0.98, "S18": -1.01, "S19": -1.01, "S20": -0.93, "S21": -1.0, "S22": -1.01, "S23": -1.01, "S24": -0.93, "S25": -0.95, "S26": -0.99}, "mean_basin_volumes_Å3": {"In": 15.7, "Sn": 22.5, "S": 26.7}}, "ground_state": {"method": "r²SCAN", "program": "our DFT code", "energy_above_hull_meV_per_atom": 25, "magnetic_order": "none"}, "notes_on_the_results": {"notes": ["The remaining notes are on the crystal's structure and ground state.", "The crystal's relaxation moved far from the starting structure.", "At its size, the gap in r²SCAN is typically 20 to 40% too narrow, by our tests, and can be under half the real one."]}, "run_times": {"this_property": ["Our DFT code, r²SCAN single point with Bader charges (45 atoms, 45 k-points): 4.0 min on 16 vCPUs (Intel Xeon)."]}}